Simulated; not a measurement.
{"formula": "Sr4Al6O12S", "space_group": "I-43m", "property": "band gap under pressure", "method": {"name": "r²SCAN, from cells of slightly less and more volume with the shape and atoms relaxed, at 0 K", "program": "dft", "known_error": "In our tests of r²SCAN on nine mostly stiff crystals without moments, the gap's dE/d ln V was on average 1.0 eV from the measured one and its dE/dP 7 meV per GPa, though a soft crystal's error per GPa can be many times that."}, "notes": ["The remaining notes are on the crystal's structure and ground state.", "The gap in r²SCAN is typically 20 to 30% too narrow, by our tests."], "structure": {"cell": {"a": 9.273}, "sites": [["Sr", "8c", 0.1848, 0.1848, 0.1848], ["Al", "12d", 0.25, 0.5, 0], ["O", "24g", 0.1522, 0.1522, 0.4474], ["S", "2a", 0, 0, 0]], "relaxed_in": "r²SCAN", "starting_structure": "a calculated one from the Materials Project"}, "values": {"gap_slope_with_pressure_meV_per_GPa": 58.3, "gap_slope_with_log_volume_eV": -5.2, "least_direct_gap_slope_with_log_volume_eV": -5.21, "hydrostatic_bulk_modulus_GPa": 89.3}, "ground_state": {"method": "r²SCAN", "program": "dft", "energy_above_hull_meV_per_atom": 9, "band_gap_eV": 3.77, "magnetic_order": "none"}, "notes_on_the_results": {"notes": ["With 2% less and more volume (steps of 0.02 in ln V), and the shape and atoms relaxed, the pressure changes by +1.86 and −1.71 GPa, which is a bulk modulus of 89.3 GPa.", "The r²SCAN gap changes by +102 meV when squeezed and by −106 meV when stretched, so dE/d ln V is −5.20 eV and dE/dP is 58.3 meV per GPa.", "The gap stays direct, so the least direct gap has nearly the same slope."]}, "run_times": {"this_property": ["r²SCAN relaxation in a fixed cell, 3 runs (23 atoms, 5×5×5 k-mesh): from 6 s (1 step) to 39 s (4 steps) on 16 vCPUs, summing to 74 s.", "r²SCAN single point with band energies, 3 runs (23 atoms, 3×3×3 k-mesh, bands at 9 k-points): 12 to 13 s each on 4 vCPUs (AMD EPYC), summing to 37 s.", "Together these used 22 vCPU-minutes."]}}